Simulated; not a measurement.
{"formula": "MgHgSi2As4", "space_group": "I-4", "property": "lattice thermal conductivity", "of": {"temperature_K": 300}, "method": {"name": "the phonons' Boltzmann equation with three-phonon, four-phonon and isotope scattering, and wave-like tunnelling between branches, on forces from r²SCAN", "program": "The DFT code, phono3py 4.13 and FourPhonon 1.3, with our own scripts for the force constants", "known_error": "In our test of r²SCAN near 300 K on 44 crystals that are bonded in three dimensions, it lay typically 13% above single crystals' measured values and 50% above polycrystals', and one in ten was off by a factor of 2."}, "notes": ["Mg and Hg are ordered here on sites with like surroundings, over which a real sample may mix them at random. The conductivity is the ordered model's. Scattering by disorder is left out, so the disordered alloy's may be several times lower, above all where it mixes unlike masses.", "The conductivity is a mean over directions, for the perfect lattice as it is at 0 K, whether or not that survives to this temperature.", "The force constants were fitted to the forces in 178 randomly displaced supercells, with Born charges found by perturbation theory with r²SCAN.", "The strongest bonds set the cubic forces' share, which says little of a loosely held atom.", "The carriers' medians are weighted by the heat that each mode carries, and that of the free path needn't be the product of the other two. These medians follow whichever modes still carry the heat, so more scattering can raise them.", "Branches are counted from the lowest at each wavevector.", "The phonons' mesh has 1,210 wavevectors, and a listed mode's share of the heat is that of all its equivalent wavevectors together. The modes nearest Γ also stand for the longer waves that the mesh misses, so their shares, and those of the lowest frequencies, depend on the mesh. The four-phonon rates are sampled at random, so the lifetime and share of a mode that is scattered mostly that way can be far off.", "Tunnelling between branches is in the conductivity, and is left out of the shares of the heat and of the medians.", "The grains' walls are taken to scatter every phonon. The values by axis within one grain have the bulk crystal's tunnelling.", "Wavevectors q are in the reciprocal axes of the conventional cell.", "The values leave out spin–orbit coupling."], "caution": "The crystal's structure or ground state is in some doubt; see the notes after the results.", "values": {"conductivity_W_per_m_K": 3.6, "conductivity_by_axis_W_per_m_K": {"a": 3.7, "b": 3.7, "c": 3.2}, "isotopically_pure_conductivity_W_per_m_K": 3.6, "conductivity_in_100_nm_grains_W_per_m_K": 1.9, "conductivity_by_axis_within_one_100_nm_grain_W_per_m_K": {"a": 2.1, "b": 2.1, "c": 1.6}, "frequency_below_which_heat_is_carried_in_100_nm_grains_cm-1": {"50%": 77, "90%": 140}, "percent_of_heat_by_the_lowest_three_branches_in_100_nm_grains": 30, "lattice_thermal_diffusivity_mm2_per_s": 2.2, "isochoric_heat_capacity_MJ_per_m3_K": 1.58, "heat_carriers": {"median_free_path_nm": 67, "median_speed_km_per_s": 1.9, "median_lifetime_ps": 31, "percent_of_heat_capacity_that_carries_half_the_heat": 0.42}, "frequency_below_which_heat_is_carried_cm-1": {"50%": 28, "90%": 120}, "percent_of_heat_by_frequency_cm-1": {"0 to 20": 30, "20 to 40": 28, "40 to 60": 3, "60 to 80": 11, "80 to 100": 11, "100 to 120": 7, "120 to 140": 4, "140 to 160": 2, "over 160": 4}, "percent_of_heat_by_branch": {"1": 24, "2": 23, "3": 12, "4": 7, "5": 7, "6": 11, "7 to 24": 16}, "modes_that_carry_the_most_heat": [{"branch": 2, "at": "q = (1/11, 0, 0)", "equivalent_wavevectors": 4, "frequency_cm-1": 15, "speed_km_per_s": 2.6, "lifetime_ps": 340, "percent_of_heat": 8.3}, {"branch": 3, "at": "q = (1/11, 0, 0)", "equivalent_wavevectors": 4, "frequency_cm-1": 22, "speed_km_per_s": 4.0, "lifetime_ps": 110, "percent_of_heat": 6.0}, {"branch": 1, "at": "q = (1/11, 0, 1/5)", "equivalent_wavevectors": 8, "frequency_cm-1": 15, "speed_km_per_s": 1.8, "lifetime_ps": 260, "percent_of_heat": 5.6}, {"branch": 1, "at": "q = (1/11, 1/11, 0)", "equivalent_wavevectors": 4, "frequency_cm-1": 15, "speed_km_per_s": 2.0, "lifetime_ps": 280, "percent_of_heat": 3.4}, {"branch": 1, "at": "q = (1/11, 0, 0)", "equivalent_wavevectors": 4, "frequency_cm-1": 13, "speed_km_per_s": 2.5, "lifetime_ps": 150, "percent_of_heat": 3.3}, {"branch": 1, "at": "q = (0, 0, 1/5)", "equivalent_wavevectors": 2, "frequency_cm-1": 17, "speed_km_per_s": 2.5, "lifetime_ps": 230, "percent_of_heat": 3.1}, {"branch": 2, "at": "q = (0, 0, 1/5)", "equivalent_wavevectors": 2, "frequency_cm-1": 17, "speed_km_per_s": 2.5, "lifetime_ps": 230, "percent_of_heat": 3.1}, {"branch": 2, "at": "q = (1/11, 0, 1/5)", "equivalent_wavevectors": 8, "frequency_cm-1": 22, "speed_km_per_s": 2.3, "lifetime_ps": 75, "percent_of_heat": 2.8}], "heat_capacity_weighted_anharmonic_linewidth_percent_of_frequency": 1.4, "cubic_forces_at_classical_thermal_displacements_percent_of_harmonic": 18, "four_phonon_percent_of_heat_carrying_phonons_scattering": 23, "tunnelling_percent_of_conductivity": 3}, "structure": {"cell": {"a": 5.901, "c": 10.878}, "sites": [["Mg", "2a", 0, 0, 0], ["Hg", "2c", 0, 0.5, 0.25], ["Si", "2b", 0, 0, 0.5], ["Si", "2d", 0, 0.5, 0.75], ["As", "8g", 0.2115, 0.2543, 0.6225]], "relaxed_in": "r²SCAN", "starting_structure": "a calculated one from the Open Quantum Materials Database"}, "ground_state": {"method": "r²SCAN", "program": "dft", "energy_above_hull_meV_per_atom": 17, "magnetic_order": "none"}, "notes_on_the_results": {"notes": ["The conductivity would be 35% higher without four-phonon scattering, and unchanged in the relaxation-time approximation.", "Our own correction for the longest sound waves, which phono3py's mesh samples poorly, gives 16% of the conductivity.", "Tunnelling isn't calculated again for the mean values without four-phonon scattering, with one isotope of each element and in grains, but is held at 0.09 W/(m K).", "By the fitted force constants, the lowest optical mode at Γ is 47 cm⁻¹, moving the atoms mostly perpendicular to c, with 44% of its kinetic energy on As and 43% on Hg; and the lowest mode of the waves that double the cell, at the zone-boundary point q = (0, 0, 1), is 34 cm⁻¹, moving the atoms mostly perpendicular to c, with 78% of its kinetic energy on Hg and 20% on As. Under 40 cm⁻¹ the fit can be off by tens of cm⁻¹, and can hide a weak instability.", "A separate calculation of its harmonic spectrum, by frozen waves, found no imaginary mode at its own wavevectors.", "The remaining notes are on the crystal's structure and ground state.", "Without spin–orbit coupling, a narrow gap in r²SCAN of a compound of Sb, Te, Hg or Tl can be too wide as well as too narrow."]}, "run_times": {"this_property": ["Drawing of randomly displaced supercells: 2 s on 4 vCPUs (AMD EPYC).", "r²SCAN single point, 96 runs: from 11 s (40 atoms, 9 k-points) to 28 s (40 atoms, 16 k-points) on 16 vCPUs (AMD EPYC), summing to 26 min.", "r²SCAN single point, 86 runs: from 15 s (24 atoms, 12 k-points) to 46 s (40 atoms, 6 k-points) on 4 vCPUs (AMD EPYC), summing to 46 min.", "r²SCAN DFPT permittivity and Born charges with their ground state (8 atoms, 128 k-points, 9×9×9 k-mesh for the density and further k-points of its own for the field's response): 76 s on 16 vCPUs (AMD EPYC).", "phono3py and FourPhonon, phonon Boltzmann transport with three-phonon scattering and randomly sampled four-phonon processes, after a fit of force constants to given forces (8 atoms, 1,210 three-phonon q-points): 2.5 min on 16 vCPUs (Intel Xeon).", "Together these used 11 vCPU-hours."]}}